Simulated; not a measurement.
{"formula": "Zr2PS", "space_group": "R3m", "property": "Bader charges", "method": {"name": "r²SCAN, with Bader's analysis of the density", "program": "our DFT code", "known_error": "In our tests on over 100 crystals, our DFT code's and VASP's mean charges of an element differed by 0.01 e in the median, and by about 0.3 e at most, in perchlorates, where our DFT code's match a calculation with all the electrons."}, "notes": ["Sites are numbered by element in the order of the structure's list, and are given only where an element's atoms differ by 0.05 e or more.", "A Bader charge is not an oxidation state: in a salt it's usually smaller, and in an alloy it also counts how the atoms share the space.", "Our own script averages the atoms' charges, and gives any maximum of the density on a bond between two like atoms of a non-metal or metalloid to those atoms.", "Electrons between the atoms, as in an electride, count as an atom's unless the density has a maximum there."], "values": {"mean_charges_e": {"Zr": 1.63, "P": -1.84, "S": -1.43}, "charges_of_unlike_sites_e": {"Zr1": 1.7, "Zr2": 1.57}, "mean_basin_volumes_Å3": {"Zr": 14.3, "P": 22.1, "S": 22.9}}, "structure": {"cell": {"a": 3.629, "c": 19.392}, "sites": [["Zr", "3a", 0, 0, 0], ["Zr", "3a", 0, 0, 0.1802], ["P", "3a", 0, 0, 0.5897], ["S", "3a", 0, 0, 0.4209]], "relaxed_in": "r²SCAN", "starting_structure": "a calculated one from the Alexandria database"}, "ground_state": {"method": "r²SCAN", "program": "our DFT code", "energy_above_hull_meV_per_atom": 100, "magnetic_order": "none"}, "run_times": {"this_property": ["Our DFT code, r²SCAN single point with Bader charges (4 atoms, 2,916 k-points): 14 s on 4 vCPUs (AMD EPYC)."]}}